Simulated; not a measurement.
{"formula": "GdAl3(BO3)4", "space_group": "R32", "property": "relaxed structure and formation energy", "method": {"name": "r²SCAN", "program": "dft", "known_error": "On oxides and halides in our tests, it missed measured formation enthalpies by 0.07 eV per atom and volumes by 1% on average. Its competing phases and elements may have used any of our builds. Put on one zero, their energies agreed within 0.13 meV per atom in nine of ten, but about one magnetic run in fifty ended in another state."}, "notes": ["A learned potential took the relaxation's first steps, and DFT finished it. No distortion of lower symmetry was looked for, except any that an order of spins or orbitals brings, so the crystal may be unstable against one.", "The hull is built from a list of measured and predicted phases of these elements, in the same method. Most of those were relaxed by a learned potential and then loosely by DFT, which in a few left the potential's cell as it was.", "A label such as B1 counts that element's sites, in the structure's order.", "The gap in r²SCAN is typically 20 to 30% too narrow, by our tests.", "r²SCAN can choose the wrong magnetic order, or give one to a crystal that really has none."], "caution": "Some of these results are doubtful; see the notes after them.", "values": {"formation_energy_eV_per_atom": -3.068, "energy_above_hull_meV_per_atom": 0, "cohesive_energy_eV_per_atom": 6.75, "band_gap_eV": 4.47, "gap_is_direct": false, "least_direct_gap_eV": 4.5, "density_g_per_cm3": 4.33, "volume_Å3_per_atom": 9.07, "magnetic_order": "ferromagnetic", "kind_of_order_is_decided_in_this_method": false, "net_moment_μB_per_formula_unit": 7.0, "dimensions_of_bonding": 3, "is_polar": false, "nearest_neighbours_Å": {"B–O": 1.36, "Al–O": 1.86, "Gd–O": 2.34}, "neighbours": {"Gd": "6 O at 2.34 Å [distorted GdO₆ trigonal prism; 6 more O at 3.06 Å]", "Al": "6 O (2 at 1.86, 2 at 1.92 and 2 at 1.94 Å) [AlO₆ octahedron, angles 78 to 97°]", "B1 and B2": "3 O at 1.36 to 1.38 Å", "O1 and O2": "1 B at 1.38 Å and 2 Al at 1.92 to 1.94 Å", "O3": "1 B at 1.36 Å, 1 Al at 1.86 Å (B–O–Al 135°) and 1 Gd at 2.34 Å"}, "shortest_distances_of_other_pairs_Å": {"Al–Al": 3.0, "Gd–Al": 3.65}, "lowest_mixture_of_other_formulas": [{"formula": "Al8O5(BO4)(BO3)3", "space_group": "C2/m", "share_of_atoms": 0.562, "formation_energy_eV_per_atom": -3.087}, {"formula": "Gd2B4O9", "space_group": "P-1", "share_of_atoms": 0.312, "formation_energy_eV_per_atom": -3.071, "structure_is_from": "the Materials Project"}, {"formula": "GdB5O9", "space_group": "P2_1/c", "share_of_atoms": 0.125, "formation_energy_eV_per_atom": -2.822, "structure_is_by_analogy": true}], "energy_above_that_mixture_meV_per_atom": -19}, "measured": ["Measured at an unlisted temperature: a = 9.301 Å and c = 7.257 Å (Journal of the Chemical Society. Faraday Transactions 2. 77, 2125, 1981; COD 1524770). The relaxed volume is 0.1% larger. In the measured cell, the relaxed fractional coordinates put every atom within 0.02 Å of its measured place.", "Measured: optical gap 7.08 eV (UV transmission cut-off edge).", "Measured: volume 9.06 Å³/atom (diffraction)."], "structure": {"cell": {"a": 9.307, "c": 7.253}, "sites": [["Gd", "3a", 0, 0, 0], ["Al", "9d", 0.556, 0, 0], ["B", "3b", 0, 0, 0.5], ["B", "9e", 0.4424, 0, 0.5], ["O", "9e", 0.5908, 0, 0.5], ["O", "9e", 0.8513, 0, 0.5], ["O", "18f", 0.0335, 0.2185, 0.1898]], "relaxed_in": "r²SCAN", "before_relaxation": {"source": "a measured one from the Crystallography Open Database", "space_group": "R32", "cell": {"a": 9.301, "c": 7.257}, "sites": [["Gd", "3a", 0, 0, 0], ["Al", "9d", 0.5559, 0, 0], ["B", "3b", 0, 0, 0.5], ["B", "9e", 0.4407, 0, 0.5], ["O", "9e", 0.5915, 0, 0.5], ["O", "9e", 0.8505, 0, 0.5], ["O", "18f", 0.0339, 0.2181, 0.1903]]}}, "notes_on_the_results": {"notes": ["The lowest orders that were compared lie within 1 meV per magnetic atom of each other, so in this method the crystal would order only below about 10 K, if at all, unless other pairs of spins couple more strongly.", "Through its 6 O, Gd shares corners with 6 Al and 6 B. Through its 6 O, Al shares edges with 2 Al, and corners with 2 Gd and 6 B. Through its 3 O, B1 shares corners with 6 Al. Through its 3 O, B2 shares corners with 2 Gd and 4 Al.", "The formation energy is relative to ferromagnetic hcp Gd, fcc Al, α-rhombohedral B and O₂ molecules.", "Another structure of this formula, a measured one (COD 1529618) in space group C2, is level with the crystal, and has nearly the same volume.", "The relaxed crystal is itself among the listed phases, one from the Materials Project, and the Materials Project or the COD lists a sample in its space group.", "The magnetic order is undecided, since the lowest states are too close to rank with confidence.", "The band gap runs from the top of the valence bands at the zone-boundary point k = (0.5, 0.5, 0) in the majority spin to the bottom of the conduction bands at a point near k = (0, 0, 0.75) in the other. The least direct gap within one spin lies at the zone-boundary point k = (0, 1, 0.5). Here k is in the reciprocal axes of the conventional cell."]}, "run_times": {"relaxation_and_ground_state": ["r²SCAN single point, 3 runs (spin-polarised): from 13 s (20 atoms, 4×4×4 k-mesh, light settings) to 21 s (40 atoms, 32 k-points, light settings) on 4 vCPUs (AMD EPYC), summing to 51 s.", "r²SCAN single point, 7 runs (spin-polarised): from 10 s (40 atoms, 32 k-points, light settings) to 45 s (80 atoms, 4×4×4 k-mesh) on 16 vCPUs (AMD EPYC), summing to 2.5 min.", "r²SCAN relaxation (20 atoms, 4×4×4 k-mesh, spin-polarised, 6 steps): 9 s on 16 vCPUs (AMD EPYC).", "r²SCAN single point with band energies, 2 runs (20 atoms, 256 k-points, spin-polarised): 19 s (bands at 64 k-points) and 20 s (bands at 37 k-points) on 16 vCPUs (AMD EPYC).", "Together these used 56 vCPU-minutes."]}}